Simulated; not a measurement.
{"what": "The passage of one Li atom through monolayer h-BN with a four-atom hole (one N and its three neighbours).", "series": ["Metals through monolayer h-BN with a four-atom hole (one N and its three neighbours) (the metal changes)", "Li through openings in monolayer h-BN (the opening changes)"], "method": "Plane-wave PAW DFT in our DFT code, with a smooth cutoff about 510 eV, Gaussian smearing of 0.01 eV, a dipole correction and a search for lower electronic states at each minimum and top. Structures, and every value that names no other method, are from r²SCAN+rVV10 on Γ alone, at its own lattice constant. The values of HSE06+rVV10, rev-vdW-DF2, RPBE are single points at those structures, and not their own minima or saddles. HSE06's rVV10 has our DFT code's own fitted damping. RPBE has no dispersion. The periodic cell is neutral, with one guest, and the sheet free-standing, with no substrate, metal film or field. Energies are static, with no zero-point or thermal terms, and with collinear spin and no spin–orbit coupling.", "search": "The learned potential PET-MAD-S 1.6 proposed the structures: it dropped the atom on up to ten spots of each face (or of one, where they're alike) and put it at 16 random places in the sheet, all within 3.1 Å of the defect's middle, and relaxed 1 way through, of which 1 had its minima relaxed in DFT. The minima and tops given here were then relaxed in r²SCAN+rVV10, with every atom free and the cell fixed, the tops by a climbing elastic band. The atom was also dropped into the widest channel in r²SCAN+rVV10 itself. The path is the lowest over all those hops, which may be joined through copies by symmetry. Hops that looked far lower than the highest weren't climbed. No path was tried on which the atom stays behind in place of one of the sheet's, so a lower route may exist.", "lab_check": "The barriers are unchecked, as we found no measured one for a metal's passage through a known opening. Against related measurements, mostly on supported sheets or bulk crystals, r²SCAN+rVV10 missed two of our marks. Taking a top under the free atom's energy plus 0.3 eV as passable, it gave 4 of 5 reported outcomes (3 of them inferred with DFT's help), but not the only one that was blocked, Au at bilayer silica. For K on graphene it gave a binding 46% (0.46 eV) stronger, and a height just over 7% lower, than those on graphite, against marks of 25% and 7%. It met our marks on 6 bond lengths in graphene's holes (1.2% off on average; 4 are EXAFS fits of N-doped carbon powders) and on adatoms' sites and magnetism (5 of 6 right, but not Co's site).", "known_errors": "The search can miss a lower path or minimum. A second one, with other random starts and twice the effort, moved 5 of 58 random cases' barriers by over 0.1 eV: one down by 0.4 eV (53%), and four up by 8 to 14%. Another learned potential led DFT to a barrier over 0.1 eV lower in 2 of 27 (by 4 to 5%), and to such a deeper minimum in 1 of 28 (by 7% of its binding). Cells about twice as large moved 10 barriers by 0.05 eV on average (1.5% of their mean, but 45% of the smallest), and their binding energies by up to 7%, though the cases that depend most on the k-mesh weren't among them. In 4 cases VASP, on the same structures, differed by up to 0.02 eV in the barrier (at most 8%) and up to 0.13 eV in the binding energy (29% of that one).", "definitions": "A minimum counts if the guest has pulled none of the sheet's atoms from its place and lies within 3.9 Å of the defect's axis, or else only where no other was found. A landing is the lowest such one that an atom dropped from that side relaxed into, which can lie within the sheet, or at which the proposed paths stopped at over 0.5 Å from the middle on that side, if the way from there has the same top. A barrier is the path's top over that landing, so it leaves out the energy to get away again afterwards. The binding energy is the free atom's and the empty sheet's, less that of the deepest minimum that counts, which needn't lie on the path. A height is over the sheet's middle plane, as that lies about the atom. The solid metal is bcc Li.", "empty_sheet": {"cell": "B33N35", "unstrained_lattice_constant_A": 2.499, "faces_are_alike": true, "widest_straight_channel_radius_to_the_nuclei_A": 2.3, "buckling_A": 0.0, "cell_moment_muB": {"r²SCAN+rVV10": 0.0, "HSE06+rVV10": 0.0, "rev-vdW-DF2": 0.0, "RPBE": 0.0}, "highest_filled_and_lowest_empty_level_from_the_upper_vacuum_eV": {"r²SCAN+rVV10": [-5.93, -3.62], "HSE06+rVV10": [-6.51, -3.04]}, "about": "This is the lowest form that was found from starts near the plain cut. One whose atoms have hopped to other sites could be lower.", "largest_move_as_the_opening_relaxed_A": 0.48}, "free_atom_moment_muB": {"r²SCAN+rVV10": 1.0, "HSE06+rVV10": 1.0, "rev-vdW-DF2": 1.0, "RPBE": 1.0}, "outcome": "From above the atom relaxes as far as it does from below, so no barrier was found on the way in. What holds it back is the depth of its minimum. In r²SCAN+rVV10 the opening holds the atom 4.8 eV more tightly than the perfect sheet does, so getting away costs more than passing.", "energies": {"barrier_from_above_eV": {"r²SCAN+rVV10": 0.0}, "binding_energy_eV": {"r²SCAN+rVV10": 4.97, "HSE06+rVV10": 4.56, "rev-vdW-DF2": 3.92, "RPBE": 3.38}, "deepest_minimum_over_the_solid_metal_eV": {"r²SCAN+rVV10": -3.35}, "deepest_minimum_over_an_adatom_on_the_perfect_sheet_eV": {"r²SCAN+rVV10": -4.83, "HSE06+rVV10": -4.42, "rev-vdW-DF2": -3.74, "RPBE": -3.44}}, "agreement": {"binding_energy": "The 4 functionals span 1.59 eV (32% of r²SCAN+rVV10's value), and agree on the sign."}, "landing_from_above": {"height_A": -0.31, "nearest_neighbours_A": {"N": [2.05, 2.05]}, "guest_hirshfeld_moment_muB": 0.02, "guest_bader_charge_e": 0.93, "largest_move_of_a_sheet_atom_A": 0.48, "cell_moment_muB": {"r²SCAN+rVV10": 1.0, "HSE06+rVV10": 1.0, "rev-vdW-DF2": 1.0, "RPBE": 1.0}, "highest_filled_and_lowest_empty_level_from_the_upper_vacuum_eV": {"r²SCAN+rVV10": [-6.07, -5.1], "HSE06+rVV10": [-6.59, -4.76]}}, "deepest_minimum": {"height_A": -0.04, "nearest_neighbours_A": {"N": [2.06, 2.06], "B": [2.37]}, "guest_hirshfeld_moment_muB": 0.01, "guest_bader_charge_e": 0.93, "largest_move_of_a_sheet_atom_A": 0.48, "cell_moment_muB": {"r²SCAN+rVV10": 3.0, "HSE06+rVV10": 3.0, "rev-vdW-DF2": 3.0, "RPBE": 3.0}, "highest_filled_and_lowest_empty_level_from_the_upper_vacuum_eV": {"r²SCAN+rVV10": [-6.02, -5.37], "HSE06+rVV10": [-6.54, -5.13]}}, "structures": {"about": "Cartesian positions in Å, from r²SCAN+rVV10, of the guest and of 24 of the sheet's atoms about its way.", "cell": [[14.996, 0.0, 0.0], [-7.498, 12.987, 0.0], [0.0, 0.0, 14.0]], "empty": ["B -2.51 2.80 0.00", "N -1.40 1.83 0.00", "B 1.17 -3.57 0.00", "N 2.45 -4.28 0.00", "N 0.89 -2.13 0.00", "N 2.29 0.29 0.00", "B 0.00 2.41 0.00", "N 1.40 1.83 0.00", "N 0.00 4.07 0.00", "B 3.66 -3.52 0.00", "B 2.09 -1.20 0.00", "N 3.52 -2.03 0.00", "B 3.68 0.77 0.00", "B 2.51 2.80 0.00", "N 3.78 2.18 0.00", "N -2.45 -4.28 0.00", "N -3.52 -2.03 0.00", "B -3.68 0.77 0.00", "N -2.29 0.29 0.00", "N -3.78 2.18 0.00", "B -1.17 -3.57 0.00", "N 0.00 -4.37 0.00", "B -2.09 -1.20 0.00", "N -0.89 -2.12 0.00"], "landing_from_above": ["Li 0.00 -0.60 -0.32", "B -2.53 2.87 0.04", "N -1.29 2.21 0.20", "B 1.23 -3.59 0.12", "N 2.50 -4.32 0.10", "N 1.26 -2.17 0.05", "N 2.52 0.01 -0.31", "B 0.00 2.80 0.11", "N 1.29 2.21 0.20", "N 0.00 4.29 0.10", "B 3.74 -3.60 0.03", "B 2.44 -1.42 -0.04", "N 3.74 -2.15 -0.03", "B 3.74 0.73 -0.16", "B 2.53 2.87 0.04", "N 3.77 2.17 -0.06", "N -2.50 -4.32 0.10", "N -3.74 -2.15 -0.03", "B -3.74 0.73 -0.16", "N -2.52 0.01 -0.31", "N -3.77 2.17 -0.06", "B -1.23 -3.59 0.12", "N 0.00 -4.33 0.16", "B -2.44 -1.42 -0.04", "N -1.26 -2.17 0.05"], "deepest_minimum": ["Li -0.45 -0.24 -0.06", "B -2.50 2.86 0.06", "N -1.25 2.20 0.07", "B 1.23 -3.59 -0.13", "N 2.49 -4.32 -0.08", "N 1.29 -2.19 -0.25", "N 2.56 0.00 0.23", "B 0.01 2.81 -0.05", "N 1.29 2.21 -0.28", "N 0.01 4.30 -0.05", "B 3.73 -3.59 -0.02", "B 2.43 -1.40 -0.02", "N 3.73 -2.14 0.02", "B 3.75 0.75 0.11", "B 2.53 2.88 -0.08", "N 3.77 2.18 0.04", "N -2.50 -4.32 -0.03", "N -3.76 -2.17 0.02", "B -3.74 0.72 0.05", "N -2.49 -0.01 0.02", "N -3.76 2.15 0.07", "B -1.25 -3.59 -0.05", "N -0.01 -4.33 -0.08", "B -2.49 -1.44 0.01", "N -1.25 -2.15 -0.02"]}, "run_times": ["relaxation with r²SCAN+rVV10 in our DFT code (2 atoms): 4 s on 8 vCPUs (AMD EPYC).", "starting structures, relaxed by the learned potential PET-MAD-S 1.6 (68 atoms): 63 s on 4 vCPUs (AMD EPYC).", "r²SCAN+rVV10 relaxations in our DFT code, with searches for lower electronic states, 23 runs (68 to 69 atoms): 26 to 474 s each on 16 vCPUs (AMD EPYC).", "a search for resting places and paths, by the learned potential PET-MAD-S 1.6 (69 atoms): 149 s on 8 vCPUs (Intel Xeon).", "single points in our DFT code, with searches for lower electronic states, by r²SCAN+rVV10, rev-vdW-DF2, RPBE, 4 runs (1 to 69 atoms): 37 to 502 s each on 16 vCPUs (AMD EPYC).", "HSE06+rVV10 single point in our DFT code, started from r²SCAN+rVV10's, with searches for lower electronic states, 3 runs (68 to 69 atoms): 16 to 42 s each on one H200.", "HSE06+rVV10 single point in our DFT code, started from r²SCAN+rVV10's, with searches for lower electronic states (1 atoms): 12 s on one H100.", "r²SCAN+rVV10 relaxation of the solid metal in our DFT code (1 atoms): 8 s on 8 vCPUs (AMD EPYC)."]}